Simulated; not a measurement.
{"series": "Defects on Be's site in BeO, at a charge of +2, as scatterers of heat", "what_changes": "the guest", "about": "These values are gathered from the members' own records, and the series may have further members that aren't given here. A pair of members is compared in the methods that have both. The methods disagree on it if two put it in opposite orders, each by more than any stated margin, and it's otherwise too close to tell if one is within that margin. Signs are counted likewise. A percentage is null where the mean size is within the margin. Agreement between methods doesn't show that they're right.", "quantities": [{"quantity": "the thermal resistivity that 1e20 defects per cm³ add at 300 K, in m K/kW", "methods_and_checks": ["Each value is from VASP's force constants in that method, our T-matrix for one defect, and phono3py's Boltzmann equation, with our own sum over the three lowest branches. HSE06 and PBEsol take part of their force constants from r²SCAN, so the three aren't independent. Scattering by free carriers is left out, and for dopants that give them the measured added resistivity is typically four times r²SCAN's. For other impurities r²SCAN's is typically off by a factor of 1.6, either way. Both missed our pass mark of 1.5. Defects nearly always lower the conductivity, so the tally of signs says little here."], "members": [{"member": "C", "r²SCAN": 3.0, "HSE06": 2.82, "PBEsol": 2.6}, {"member": "Si", "note": "It's rough in PBEsol, for a reason that its own record gives.", "r²SCAN": 2.52, "HSE06": 2.4, "PBEsol": 2.27}, {"member": "Ge", "r²SCAN": 4.13, "HSE06": 3.88, "PBEsol": 3.78}, {"member": "Hf", "note": "It's rough in every method, for a reason that its own record gives.", "r²SCAN": 5.57, "HSE06": 5.29, "PBEsol": 5.15}], "agreement": {"all methods": {"on_each_member's_sign": {"agree": 4, "disagree": 0}, "on_each_pair's_order": {"agree": 6, "disagree": 0}}, "HSE06 against r²SCAN": {"on_each_member's_sign": {"agree": 4, "disagree": 0}, "on_each_pair's_order": {"agree": 6, "disagree": 0}, "mean_difference": -0.208, "mean_absolute_difference_as_percent_of_the_mean_size": 5.5, "mean_absolute_difference_in_changes_between_members_as_percent_of_their_mean_size": 5.4}, "PBEsol against r²SCAN": {"on_each_member's_sign": {"agree": 4, "disagree": 0}, "on_each_pair's_order": {"agree": 6, "disagree": 0}, "mean_difference": -0.355, "mean_absolute_difference_as_percent_of_the_mean_size": 9.3, "mean_absolute_difference_in_changes_between_members_as_percent_of_their_mean_size": 5.4}}}, {"quantity": "the fall in the conductivity, as a mean over directions, at 300 K with 1e20 defects per cm³, in per cent", "methods_and_checks": ["Each value is from VASP's force constants in that method, our T-matrix for one defect, and phono3py's Boltzmann equation, with our own sum over the three lowest branches. HSE06 and PBEsol take part of their force constants from r²SCAN, so the three aren't independent. Scattering by free carriers is left out, and for dopants that give them the measured added resistivity is typically four times r²SCAN's. For other impurities r²SCAN's is typically off by a factor of 1.6, either way. Both missed our pass mark of 1.5. Defects nearly always lower the conductivity, so the tally of signs says little here."], "members": [{"member": "C", "r²SCAN": 51.0, "HSE06": 51.6, "PBEsol": 48.8}, {"member": "Si", "note": "It's rough in PBEsol, for a reason that its own record gives.", "r²SCAN": 46.8, "HSE06": 47.5, "PBEsol": 45.4}, {"member": "Ge", "r²SCAN": 59.0, "HSE06": 59.4, "PBEsol": 58.1}, {"member": "Hf", "note": "It's rough in every method, for a reason that its own record gives.", "r²SCAN": 66.0, "HSE06": 66.6, "PBEsol": 65.4}], "agreement": {"margin": 1.0, "all methods": {"on_each_member's_sign": {"agree": 4, "disagree": 0}, "on_each_pair's_order": {"agree": 6, "disagree": 0}}, "HSE06 against r²SCAN": {"on_each_member's_sign": {"agree": 4, "disagree": 0}, "on_each_pair's_order": {"agree": 6, "disagree": 0}, "mean_difference": 0.575, "mean_absolute_difference_as_percent_of_the_mean_size": 1.0, "mean_absolute_difference_in_changes_between_members_as_percent_of_their_mean_size": 1.4}, "PBEsol against r²SCAN": {"on_each_member's_sign": {"agree": 4, "disagree": 0}, "on_each_pair's_order": {"agree": 6, "disagree": 0}, "mean_difference": -1.27, "mean_absolute_difference_as_percent_of_the_mean_size": 2.3, "mean_absolute_difference_in_changes_between_members_as_percent_of_their_mean_size": 8.1}}}, {"quantity": "the guest's mean stiffness against being moved alone, as a change in per cent from that of the atom that it replaces", "methods_and_checks": ["Each value is from VASP's force constants in that method, our T-matrix for one defect, and phono3py's Boltzmann equation, with our own sum over the three lowest branches. HSE06 and PBEsol take part of their force constants from r²SCAN, so the three aren't independent. Scattering by free carriers is left out, and for dopants that give them the measured added resistivity is typically four times r²SCAN's. For other impurities r²SCAN's is typically off by a factor of 1.6, either way. Both missed our pass mark of 1.5."], "members": [{"member": "C", "r²SCAN": 136.0, "HSE06": 145.0, "PBEsol": 127.0}, {"member": "Si", "note": "It's rough in PBEsol, for a reason that its own record gives.", "r²SCAN": 187.0, "HSE06": 176.0, "PBEsol": 167.0}, {"member": "Ge", "r²SCAN": 161.0, "HSE06": 151.0, "PBEsol": 139.0}, {"member": "Hf", "note": "It's rough in every method, for a reason that its own record gives.", "r²SCAN": 145.0, "HSE06": 136.0, "PBEsol": 133.0}], "agreement": {"margin": 2.0, "all methods": {"on_each_member's_sign": {"agree": 4, "disagree": 0}, "on_each_pair's_order": {"agree": 5, "disagree": 1}}, "HSE06 against r²SCAN": {"on_each_member's_sign": {"agree": 4, "disagree": 0}, "on_each_pair's_order": {"agree": 5, "disagree": 1}, "mean_difference": -5.25, "mean_absolute_difference_as_percent_of_the_mean_size": 6.2, "mean_absolute_difference_in_changes_between_members_as_percent_of_their_mean_size": 36.1}, "PBEsol against r²SCAN": {"on_each_member's_sign": {"agree": 4, "disagree": 0}, "on_each_pair's_order": {"agree": 6, "disagree": 0}, "mean_difference": -15.8, "mean_absolute_difference_as_percent_of_the_mean_size": 10.0, "mean_absolute_difference_in_changes_between_members_as_percent_of_their_mean_size": 27.8}}}]}